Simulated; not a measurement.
{"formula": "Cs4PbNp3O12", "space_group": "Im-3m", "property": "relaxed structure and formation energy", "method": {"name": "r²SCAN", "program": "dft", "known_error": "On compounds of Pa to Cm in our tests, with or without rVV10, it missed over 50 measured formation enthalpies by 0.07 to 0.08 eV per atom and 147 volumes by 2.2% on average."}, "notes": ["A learned potential took the relaxation's first steps, and DFT finished it. No distortion of lower symmetry was looked for, except any that an order of spins or orbitals brings, so the crystal may be unstable against one.", "The values with spin–orbit coupling rest on a further run, with no atom moved and the spins started along c. All the others leave it out. With Pa to Cm we haven't tested the coupling's effect on the formation energy against measurement, and it can differ much between functionals and between programs.", "The hull is built from a list of measured and predicted phases of these elements, in the same method. Most of those were relaxed by a learned potential and then loosely by DFT, which in a few left the potential's cell as it was.", "In our tests the cohesive energies of Th to Cm missed by up to 1 eV per atom.", "Without spin–orbit coupling, which lowers free atoms of Tl, Pb, Bi and Po, the cohesive energy is too high.", "A label such as O1 counts that element's sites, in the structure's order.", "The formation energy is relative to bcc Cs, fcc Pb, α-Np and O₂ molecules.", "Our list of phases has no other structure of this formula, so none was compared.", "A partly filled 5f shell has several states in r²SCAN, and a calculation can end in one that is up to 0.1 eV per atom above the lowest, with another gap and another ranking of the magnetic orders.", "The moments on neptunium are the spins alone, without the orbital moment, which opposes the spin and is usually as large or larger. The real moments on neptunium, and their order, may be quite different, or they may vanish.", "Neptunium has no stable isotope, so this crystal is radioactive.", "Its gap is called direct or indirect in the zone of the magnetic cell, which is twice as large as the crystal's primitive cell and folds its bands. r²SCAN puts the filled 5f levels of neptunium too high and the empty ones too low, so the real gap may be much wider than r²SCAN's, as it was by 1.5 to 2 eV in our tests of three dioxides.", "With spin–orbit coupling a gap in r²SCAN is usually too narrow, so it needn't be nearer the real one than the gap without.", "r²SCAN can choose the wrong magnetic order, or give one to a crystal that really has none."], "caution": "Some of these results are doubtful; see the notes after them.", "values": {"formation_energy_eV_per_atom": -2.621, "energy_above_hull_meV_per_atom": 22, "cohesive_energy_eV_per_atom": 5.26, "band_gap_eV": 1.71, "gap_is_direct": true, "least_direct_gap_eV": 1.71, "density_g_per_cm3": 7.83, "volume_Å3_per_atom": 17.41, "magnetic_order": "antiferromagnetic", "kind_of_order_is_decided_in_this_method": true, "net_moment_μB_per_formula_unit": 0.0, "formation_energy_with_spin_orbit_eV_per_atom": -2.635, "band_gap_with_spin_orbit_eV": 1.16, "dimensions_of_bonding": 3, "is_polar": false, "nearest_neighbours_Å": {"Np–O": 1.91, "Pb–O": 2.53, "Cs–O": 3.13}, "neighbours": {"Cs": "12 O (6 at 3.13 and 6 at 3.15 Å) [CsO₁₂ cuboctahedron]", "Pb": "6 O at 2.53 Å [PbO₆ octahedron]", "Np": "6 O (2 at 1.91 and 4 at 2.22 Å, the nearest two 180° apart) [NpO₆ octahedron, uneven bonds]", "O1": "2 Np at 2.22 Å (180° apart) and 4 Cs at 3.13 Å", "O2": "1 Np at 1.91 Å, 1 Pb at 2.53 Å and 4 Cs at 3.15 Å"}, "shortest_distances_of_other_pairs_Å": {"Cs–Pb": 3.84, "Cs–Np": 3.84}, "lowest_mixture_of_other_formulas": [{"formula": "Cs2NpO4", "space_group": "I4/mmm", "share_of_atoms": 0.7, "formation_energy_eV_per_atom": -2.701, "structure_is_from": "the Materials Project"}, {"formula": "PbNpO4", "space_group": "Pbcm", "share_of_atoms": 0.3, "formation_energy_eV_per_atom": -2.509, "structure_is_by_analogy": true}], "energy_above_that_mixture_meV_per_atom": 22}, "structure": {"cell": {"a": 8.864}, "sites": [["Cs", "8c", 0.25, 0.25, 0.25], ["Pb", "2a", 0, 0, 0], ["Np", "6b", 0, 0.5, 0.5], ["O", "12d", 0.25, 0, 0.5], ["O", "12e", 0.285, 0, 0]], "relaxed_in": "r²SCAN", "before_relaxation": {"source": "a calculated one from the Alexandria database", "space_group": "Im-3m", "cell": {"a": 8.945}, "sites": [["Cs", "8c", 0.25, 0.25, 0.25], ["Pb", "2a", 0, 0, 0], ["Np", "6b", 0, 0.5, 0.5], ["O", "12d", 0.25, 0, 0.5], ["O", "12e", 0.2845, 0, 0]]}}, "notes_on_the_results": {"notes": ["Through its 6 O, Pb shares corners with 6 Np. Through its 6 O, Np shares corners with 2 Pb and 4 Np (Np–O–Np 180°). That count leaves out Cs.", "Its band edges weren't searched for again with spin–orbit coupling, so its gap with that may be too wide."]}, "run_times": {"relaxation_and_ground_state": ["The learned potential PET-OMat, first guess at the structure, which DFT may not use (20 atoms): 10 s on 4 vCPUs (Intel Xeon).", "r²SCAN single point, 9 runs: from 13 s (20 atoms, 3×3×3 k-mesh, light settings) to 91 s (20 atoms, 108 k-points, spin-polarised) on 4 vCPUs (Intel Xeon), summing to 7.0 min.", "r²SCAN single point, 5 runs (spin-polarised): from 15 s (20 atoms, 3×3×3 k-mesh, light settings) to 67 s (40 atoms, 16 k-points, light settings) on 16 vCPUs (Intel Xeon), summing to 3.1 min.", "r²SCAN relaxation (20 atoms, 3×3×3 k-mesh, spin-polarised, 6 steps): 30 s on 16 vCPUs (Intel Xeon).", "r²SCAN single point with band energies, 3 runs (40 atoms, spin-polarised): from 19 s (3×3×3 k-mesh, bands at 10 k-points) to 1.8 min (54 k-points, bands at 27 k-points) on 16 vCPUs, summing to 3.8 min.", "r²SCAN+SOC single point with band energies (40 atoms, 3×3×3 k-mesh, bands at 10 k-points): 18 min on 16 vCPUs (Intel Xeon).", "Together these used 7.1 vCPU-hours."]}}